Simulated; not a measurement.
{"formula": "K3Ag3As2", "space_group": "R-3m", "property": "Seebeck coefficient against doping and temperature", "of": {"carriers": "electrons"}, "method": {"name": "Boltzmann equation at a constant relaxation time, on r²SCAN's bands with spin–orbit coupling and without rVV10", "program": "The DFT code and BoltzTraP2 26.3.1", "known_error": "In our only tests with gaps over 1 eV in r²SCAN, on three oxides and TiCoSb, whose gaps reach 2.2 eV, it fell short of all 14 measured coefficients, typically by a third."}, "notes": ["Each mass is that of one parabolic band with as many electrons and the same conductivity or Seebeck coefficient.", "The values without an axis are for grains of all orientations side by side.", "While one sign of carrier conducts, the coefficient depends on how the relaxation time changes with energy, and not on its length. The second set of values has scattering in proportion to the density of states, which in doped crystals missed measurements by more, nearly always falling short, and sometimes had the wrong sign.", "Doping only moves the Fermi level in the static crystal's bands, which is crude at 10²¹ per cm³. Phonon drag and polarons are left out, and whether the crystal can be so doped or so heated isn't calculated.", "The remaining notes are on the crystal's structure and ground state.", "The gap in r²SCAN+rVV10 is typically 20 to 30% too narrow, by our tests."], "structure": {"cell": {"a": 5.909, "c": 21.313}, "sites": [["K", "3a", 0, 0, 0], ["K", "6c", 0, 0, 0.4089], ["Ag", "9d", 0.5, 0, 0.5], ["As", "6c", 0, 0, 0.2557]], "relaxed_in": "r²SCAN+rVV10", "starting_structure": "a measured one from the Crystallography Open Database"}, "values": {"net_doping_per_cm3": [1e+18, 1e+19, 1e+20, 1e+21], "seebeck_coefficient_microvolt_per_K": {"300 K": [-383, -195, -76, -39], "600 K": [-501, -308, -159, -73], "900 K": [-591, -397, -225, -98]}, "seebeck_coefficient_with_scattering_by_density_of_states_microvolt_per_K": {"300 K": [-330, -146, -15, -9], "600 K": [-417, -223, -58, -21], "900 K": [-480, -284, -107, -30]}, "seebeck_coefficient_by_axis_microvolt_per_K": {"a": {"300 K": [-383, -195, -75, -37], "600 K": [-499, -307, -156, -69], "900 K": [-587, -392, -220, -95]}, "c": {"300 K": [-381, -193, -90, -56], "600 K": [-534, -344, -218, -100], "900 K": [-657, -465, -292, -127]}}, "conductivity_over_relaxation_time_1e18_per_ohm_m_s": {"300 K": [0.096, 0.94, 8.0, 57], "600 K": [0.085, 0.84, 7.5, 55], "900 K": [0.074, 0.73, 6.8, 52]}, "conductivity_over_relaxation_time_by_axis_1e18_per_ohm_m_s": {"a": {"300 K": [0.14, 1.4, 11, 76], "600 K": [0.12, 1.2, 11, 73], "900 K": [0.1, 1.0, 9.4, 68]}, "c": {"300 K": [0.013, 0.13, 1.0, 19], "600 K": [0.012, 0.12, 1.2, 18], "900 K": [0.014, 0.14, 1.4, 18]}}, "undoped_seebeck_coefficient_microvolt_per_K": {"600 K": -650, "900 K": -496}, "undoped_seebeck_coefficient_with_scattering_by_density_of_states_microvolt_per_K": {"600 K": -945, "900 K": -665}, "undoped_seebeck_coefficient_by_axis_microvolt_per_K": {"a": {"600 K": -732, "900 K": -564}, "c": {"600 K": 234, "900 K": 100}}, "undoped_conductivity_over_relaxation_time_1e18_per_ohm_m_s": {"600 K": 2.4e-05, "900 K": 0.003}, "undoped_conductivity_over_relaxation_time_by_axis_1e18_per_ohm_m_s": {"a": {"600 K": 3.3e-05, "900 K": 0.0041}, "c": {"600 K": 6.3e-06, "900 K": 0.00093}}, "undoped_carriers_of_each_sign_per_cm3": {"600 K": 220000000000000.0, "900 K": 3.3e+16}, "fermi_level_above_the_conduction_band_bottom_eV": {"300 K": [-0.05, 0.02, 0.16, 0.4], "600 K": [-0.16, -0.04, 0.13, 0.39], "900 K": [-0.31, -0.13, 0.08, 0.37]}, "conductivity_mass_in_electron_masses": {"300 K": [0.29, 0.3, 0.35, 0.5], "600 K": [0.33, 0.34, 0.38, 0.52], "900 K": [0.38, 0.39, 0.42, 0.55]}, "seebeck_mass_in_electron_masses": {"300 K": [0.42, 0.43, 0.57, 1.3], "600 K": [0.53, 0.54, 0.72, 1.3], "900 K": [0.72, 0.73, 0.85, 1.2]}, "highest_power_factor_over_relaxation_time_1e10_W_per_m_K2_s": {"300 K": 9.7, "600 K": 31, "900 K": 53}, "doping_at_that_power_factor_per_cm3": {"300 K": 4e+20, "600 K": 6e+20, "900 K": 6e+20}, "seebeck_coefficient_at_that_power_factor_microvolt_per_K": {"300 K": -58, "600 K": -94, "900 K": -125}, "with_a_coefficient_of_at_least_100_microvolt_per_K": {"highest_power_factor_over_relaxation_time_1e10_W_per_m_K2_s": {"300 K": 4.0, "600 K": 31}, "doping_at_that_power_factor_per_cm3": {"300 K": 4e+19, "600 K": 5e+20}, "seebeck_coefficient_at_that_power_factor_microvolt_per_K": {"300 K": -113, "600 K": -100}}, "gap_of_these_bands_eV": 1.25}, "ground_state": {"method": "r²SCAN+rVV10", "program": "dft", "energy_above_hull_meV_per_atom": 0, "magnetic_order": "none"}, "notes_on_the_results": {"notes": ["The bands have a gap of 1.25 eV, against a gap of 1.32 eV without spin–orbit coupling.", "Within 0.3 eV of their bottom, the conduction bands have minima at the zone-boundary point k = (0, 0, 1.5) (one valley) and at the zone-boundary point k = (0, 0.5, 1) (3 valleys, 0.21 eV higher). Here k is in the reciprocal axes of the conventional cell. Valleys with a barrier of under 15 meV between them count as one. Where two bands cross, the interpolation can make the crossing look like a valley.", "The sums count the calculated bands' states within 1.2 eV of the band edges, with BoltzTraP2's limit on the Fermi function's argument (fd._FD_XMAX) set to 60. For the second set, our script finds the mean squared velocity at each energy in bins of 0.005 meV, on up to eight randomly shifted k-meshes.", "BoltzTraP2 interpolated the bands from 121 k-points that symmetry leaves distinct, and misses further points near the edges by about 1 meV. As a check, the sums were repeated with those further points in the interpolation, with other random shifts. That changes the given tables of Seebeck coefficients and conductivities by 2% or less, with a coefficient's size taken as at least 86 μV/K and at most 500.", "The undoped values hang on the gap, and the coefficient above all on the assumption that electrons and holes have the same relaxation time. At 600 and 900 K they hold only for a perfect crystal, since a real one's defects can outnumber so few carriers. At 300 K so few carriers cross the gap that they aren't given.", "The highest power factor is sought among the dopings of 10¹⁷ to 10²¹ per cm³ that give the coefficient the carriers' own sign, and leave the Fermi level within 0.5 eV of the gap. At 300 and 600 K its coefficient is under 100 μV/K in size, so the carriers' own conduction of heat would leave a poor thermoelectric."]}, "run_times": {"this_property": ["r²SCAN single point, 2 runs (8 atoms): 6 s (50 k-points) and 6 s (196 k-points) on 4 vCPUs (AMD EPYC).", "r²SCAN single point with band energies, 2 runs (8 atoms, 50 k-points): 4 s (bands at 12 k-points) and 7 s (bands at 48 k-points) on 4 vCPUs (AMD EPYC).", "r²SCAN+SOC single point with band energies, 3 runs (8 atoms, 50 k-points): from 8 s (bands at 28 k-points) to 18 s (bands at 76 k-points) on 16 vCPUs, summing to 42 s.", "BoltzTraP2, band interpolation and Boltzmann transport, 2 runs (8 atoms, 7 bands): 20 s (149 irreducible k-points) and 22 s (121 irreducible k-points) on 4 vCPUs (AMD EPYC).", "BoltzTraP2, band interpolation and search for valleys (8 atoms, 7 bands, 121 irreducible k-points): 2 s on 4 vCPUs (AMD EPYC).", "Together these used 16 vCPU-minutes."]}}